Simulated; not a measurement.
{"formula": "Ba2ZrSnO6", "space_group": "Fm-3m", "property": "Seebeck coefficient against doping and temperature", "of": {"carriers": "holes"}, "method": {"name": "Boltzmann equation at a constant relaxation time, on r²SCAN's bands with spin–orbit coupling", "program": "The DFT code and BoltzTraP2 26.3.1", "known_error": "In our only tests with gaps over 1 eV in r²SCAN, on three oxides and TiCoSb, whose gaps reach 2.2 eV, it fell short of all 14 measured coefficients, typically by a third."}, "notes": ["BoltzTraP2 interpolated the bands from 75 k-points that symmetry leaves distinct, and misses further points near the edges by about 1 meV.", "Each mass is that of one parabolic band with as many holes and the same conductivity or Seebeck coefficient.", "While one sign of carrier conducts, the coefficient depends on how the relaxation time changes with energy, and not on its length. The second set of values has scattering in proportion to the density of states, which in doped crystals missed measurements by more, nearly always falling short, and sometimes had the wrong sign.", "Doping only moves the Fermi level in the static crystal's bands, which is crude at 10²¹ per cm³. Phonon drag and polarons are left out, and whether the crystal can be so doped or so heated isn't calculated.", "The remaining notes are on the crystal's structure and ground state.", "The gap in r²SCAN is typically 20 to 30% too narrow, by our tests."], "caution": "Some of these results are doubtful; see the notes after them.", "values": {"net_doping_per_cm3": [1e+18, 1e+19, 1e+20, 1e+21], "seebeck_coefficient_microvolt_per_K": {"300 K": [741, 542, 346, 160], "600 K": [810, 612, 414, 217], "900 K": [844, 646, 448, 249]}, "seebeck_coefficient_with_scattering_by_density_of_states_microvolt_per_K": {"300 K": [681, 484, 292, 137], "600 K": [785, 586, 389, 200], "900 K": [821, 623, 425, 228]}, "conductivity_over_relaxation_time_1e18_per_ohm_m_s": {"300 K": [0.014, 0.14, 1.4, 14], "600 K": [0.013, 0.13, 1.3, 13], "900 K": [0.012, 0.12, 1.2, 12]}, "fermi_level_below_the_valence_band_top_eV": {"300 K": [-0.15, -0.09, -0.03, 0.04], "600 K": [-0.36, -0.24, -0.12, 0.01], "900 K": [-0.59, -0.41, -0.23, -0.04]}, "conductivity_mass_in_electron_masses": {"300 K": [2.0, 2.0, 2.0, 2.1], "600 K": [2.1, 2.1, 2.1, 2.2], "900 K": [2.3, 2.3, 2.3, 2.4]}, "seebeck_mass_in_electron_masses": {"300 K": [6.8, 6.8, 6.8, 6.7], "600 K": [5.8, 5.8, 5.8, 5.6], "900 K": [5.0, 5.0, 5.0, 4.9]}, "highest_power_factor_over_relaxation_time_1e10_W_per_m_K2_s": {"300 K": 35, "600 K": 61, "900 K": 73}, "doping_at_that_power_factor_per_cm3": {"300 K": 1e+21, "600 K": 1e+21, "900 K": 1e+21}, "seebeck_coefficient_at_that_power_factor_microvolt_per_K": {"300 K": 160, "600 K": 217, "900 K": 249}, "gap_of_these_bands_eV": 4.79}, "structure": {"cell": {"a": 8.332}, "sites": [["Ba", "8c", 0.25, 0.25, 0.25], ["Zr", "4a", 0, 0, 0], ["Sn", "4b", 0.5, 0.5, 0.5], ["O", "24e", 0.2514, 0, 0]], "relaxed_in": "r²SCAN", "starting_structure": "a calculated one from the Materials Project"}, "ground_state": {"method": "r²SCAN", "program": "dft", "energy_above_hull_meV_per_atom": 0, "magnetic_order": "none"}, "notes_on_the_results": {"notes": ["The bands have a gap of 4.79 eV, against a gap of 4.79 eV without spin–orbit coupling.", "Within 0.3 eV of their top, the valence bands have maxima at Γ (one valley, shared by 2 bands) and at Γ (one valley, 0.02 eV lower).", "The highest power factor is sought among the dopings of 10¹⁷ to 10²¹ per cm³ that give the coefficient the carriers' own sign, and leave the Fermi level within 0.5 eV of the gap. At 300, 600 and 900 K it is still rising at one of those limits."]}, "run_times": {"this_property": ["r²SCAN+SOC single point with band energies, 2 runs (10 atoms, 4×4×4 k-mesh): 20 s (bands at 16 k-points) and 21 s (bands at 20 k-points) on 4 vCPUs (Intel Xeon).", "r²SCAN+SOC single point with band energies (10 atoms, 4×4×4 k-mesh, bands at 63 k-points): 14 s on 16 vCPUs (Intel Xeon).", "BoltzTraP2, band interpolation and Boltzmann transport (10 atoms, 15 bands, 75 irreducible k-points): 10 s on 4 vCPUs (AMD EPYC).", "BoltzTraP2, band interpolation and search for valleys (10 atoms, 15 bands, 75 irreducible k-points): 3 s on 4 vCPUs (AMD EPYC).", "Together these used 7.3 vCPU-minutes."]}}